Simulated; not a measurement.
{"film": "amorphous In–Ga–Zn oxide (In:Ga:Zn = 10:1:1)", "defect": "a proton", "series": "Protons in whole cells of amorphous In–Ga–Zn oxides, from film to film", "method": "Plane-wave PAW DFT in our DFT code, at the one k-point (¼, ¼, ¼) and at the film's own fixed lattice. r²SCAN found the structures, with the middle of a smooth cutoff at 330 eV in the searches and then at 540 eV. HSE06, DD-PBE0 and HISS are single points at those structures, at 510 eV. DD-PBE0 has 1/ε∞ = 0.25 of exact exchange, by the film's calculated ε∞, and HISS is a double range-separated hybrid. An even number of electrons was relaxed without spin, and then tested for a lower magnetic state in r²SCAN, but not in the hybrids. \"HSE06, relaxed\" has each structure converged again in HSE06. The search alone was at the k-point (½, ½, ½). A site is named by the metals about its O in the perfect film. The proton was relaxed from three starts on every O, and from more on the lower ones, with no anneal of the film. The hydride was relaxed in holes throughout the cell, and again about the lowest. A minimum or a hop wasn't kept if its atoms that move over 0.5 Å are 20 or more, and form a chain across the cell, and so join their own images. A glass can relax for good when it's disturbed. So at low or limiting minima the defect was undone and the film relaxed, and any gain of over 0.05 eV was added back there, and at each minimum that is nearer to that film than to the first. That test can miss a gain, so a low site may still owe some of its depth to one. It can also find a gain that a form hadn't taken, which puts that form too high. At −1, H was also searched throughout the cell as a hydroxyl beside two electrons that metals trap, mostly by drawing two metals together as the O between them made way. That search was at (¼, ¼, ¼), and passed over any form whose undoing left the glass itself lower. Each such form has its own correction for images. It had no hops, so how fast it arises is unknown. The table's energies are r²SCAN single points at 540 eV on the search's structures. An O's lowest minimum may also be one that the search for hops came upon, and the low sites were searched hardest. The cell's lowest were relaxed again at 540 eV. A linear fit of ours, of the hybrids' energies to interatomic distances, then picked any further minima of charge +1 that a hybrid might put under the lowest, and up to three of those were converged too. One was passed over if it lay in another relaxed film, or if its own or a neighbour's undoing showed a gain in r²SCAN, or by that fit one of over half its depth in a hybrid. No value is the fit's. A formation energy has the Fermi level at the same method's conduction edge, with the atoms at rest, counts O from ½O₂ and H from ½H₂, and has Kumagai and Oba's correction for a charge's images, as the mean over the cell's converged structures at that charge. The level is the Fermi level at which the lowest forms that were found at the two charges tie, wherever they lie in the cell. It's counted from that edge, so one in the gap is negative. Lengths, charges and harmonic wavenumbers are r²SCAN's. In, Ga and Zn count as bonded to O within 2.65, 2.35 and 2.5 Å, and to H within 2.45, 2.2 and 2.25. A bond to O is broken or made if it passes that by 0.15 Å on both sides.", "film's_making": "The film is modelled by 7 cubic, periodic and stoichiometric cells of 177 atoms, with no surface and no hydrogen of their own. A learned potential cooled each from a melt, at 30 K/ps from 1,900 to 700 K, at no pressure. Most compositions were cooled more slowly, but those like this one then tend to crystallise. 1 more of this film's cells was dropped for beginning to crystallise. r²SCAN relaxed the cells to zero pressure, though a cube keeps a shear stress of about 1 GPa, and aged them: it put a vacancy (neutral, and +2) or a proton at each O, or a hydride beside each metal atom, relaxed, undid that and relaxed again, and kept any form that was over 0.04 eV lower with no O–O or metal–metal bond. A wider search can still find lower ones. A sputtered or ALD film isn't made so, and its structure may differ.", "known_errors": "In six cells of different compositions, r²SCAN's search for the proton went on with more starts at every O and about 70% more hops, which lowered the lowest site in one, by 0.06 eV. An anneal by a learned potential, of 32 ps at up to 900 K, then led to a deeper site in two, by 0.12 and 0.18 eV (9 and 15% of the long-range barrier), or in all six, by up to 0.5, if changes that span the cell count. None of those cells was of lowered density. Some of a site's depth in a hybrid may be a gain of the film's that r²SCAN lacks. The remaining tests were of defects at single sites in such films. Forms in five compositions were relaxed again in cells eight times as large, in r²SCAN at the lower cutoff and with no new search. Some bare vacancies then gave their electrons to the band, and fell by 0.4 to 1.5 eV (30% of r²SCAN's gap or more), so the small cell can hold forms that a film wouldn't. They were all three neutral ones whose filled level lay within 0.3 eV of the conduction edge, three of 13 from there to 0.7, and seven of nine at +1 within 0.6, but none of 13 deeper forms. With electrons kept at the defect, 39 levels moved by 0.05 eV (root mean square; 4% of that gap), and 81 formation energies by 0.06, but 20 others, in which more than five atoms move over 0.5 Å, by 0.18 (15%). At the same structures, 16 r²SCAN levels differed in VASP by 0.04 eV, and 40 formation energies by 0.07 (root mean squares; 3 and 5% of the gap). From each method's conduction edge, 29 levels lay on average 0.57 eV higher in r²SCAN than in the RPA with G₀W₀'s edge, and 0.40 higher in HSE06 (19 and 14% of G₀W₀'s gap). DD-PBE0's and HISS's differed from the RPA's by 2 and 5% of it (root mean squares), though their gaps are 17% wider. Those tests were made before the hydroxyl was searched at −1. With about twice the starts its energy stayed within 0.05 eV at 17 of 24 sites, fell at six, by up to 0.3 eV (about 25% of r²SCAN's gap), and rose at one, by 0.4. A site then also starts from the whole cell's other minima, which lowered about one in eight, by a median of 0.3 eV and up to 1.2. Others may be missed by as much. In cells eight times as large, 20 forms with two electrons trapped beside one H were relaxed again too. Five of the nine whose filled level lay over r²SCAN's conduction edge or within 0.3 eV of it gave them to the band, but none of 11 deeper ones. With their electrons kept, their levels moved by 0.05 eV (root mean square; 3% of r²SCAN's gap). With the hydroxyl, 13 r²SCAN levels differed in VASP by 0.02 eV (2% of the gap), and 11 lay on average 0.57 eV over the RPA's, HSE06's 0.36 over, DD-PBE0's 0.04 under and HISS's 0.06 over (19, 12, 1 and 2% of G₀W₀'s gap). The correction for images puts its whole charge at the H, which by a model of two point charges lowers its level by about 0.02 eV.", "lab_check": "We found no measured thermodynamic level or formation energy of this defect in an amorphous film, so those and their trends with composition are unchecked. r²SCAN and HSE06 make H a shallow donor in crystalline ZnO, In₂O₃ and β-Ga₂O₃, as H or muonium is observed to be, while DD-PBE0 and HISS put its (+1/−1) level 0.3 eV under β-Ga₂O₃'s conduction edge. In dense amorphous InGaZnO₄ each method makes the lowest H⁺ stabler than the lowest H⁻ up to the conduction edge, in all eight cells, and in HSE06 no neutral atom was stable at any of 58 sites, as measured carriers and muons imply. A hydroxyl beside two trapped electrons, which was searched after that check, is stabler than the cell's lowest H⁺ at the edge in one of them in DD-PBE0 and HISS, and in none in r²SCAN or HSE06. With no bar set, H⁻'s filled level there (at the 50 or so sites where it stood out from the valence band) was on average 27% shallower in HSE06 than a measured state that grows with H but may be OH's, and 3 to 6% deeper in HISS and DD-PBE0. Five of hydrogen's harmonic wavenumbers in crystalline ZnO and In₂O₃ were 5.3% from measured ones in r²SCAN (root mean square, with the stretches' anharmonicity taken out), which just misses our bar of 5%. HSE06's gap of amorphous InGaZnO₄ is 21% under measured ones, and DD-PBE0's and HISS's are 8 to 9% over.", "cell": {"name": "cell 2", "atoms": "In60 Ga6 Zn6 O105", "side_Å": 13.31, "film's_density_g/cm³": 6.57, "defects_per_cm³": "4e+20"}, "table_in_r²SCAN": {"columns": "the O and its metals; and at its lowest minimum, H's distances to that O and to the next in Å, the furthest move of an atom of the film in Å, and the energy. Energies are in eV, over the table's lowest.", "rows": ["72 In4 0.976 2.29 0.7 0.95", "73 In3Zn 1.047 1.48 0.6 0.96", "74 In3Zn 0.977 1.91 0.3 1.51", "75 In2Ga 0.970 2.40 0.8 1.15", "76 In3Ga 0.975 2.26 0.5 1.35", "77 In2GaZn 1.003 1.62 0.5 0.43", "78 In4 1.016 1.56 0.7 1.12", "79 In4 0.998 1.75 0.3 1.35", "80 In4 0.970 2.39 0.4 0.97", "81 In2GaZn 0.987 1.92 0.5 0.99", "82 In3 0.973 2.20 0.2 0.55", "83 In2Ga 0.969 2.27 0.9 0.77", "84 In3 0.973 2.32 0.4 0.70", "85 In3Zn 0.988 1.84 0.2 2.30", "86 In3Ga 0.982 1.95 0.6 1.51", "87 In3 1.032 1.44 0.7 0.29", "88 In3 0.970 2.55 0.3 0.37", "89 In3Ga 0.982 1.77 0.4 1.36", "90 In3Zn 0.994 1.81 0.6 1.43", "91 In2GaZn 0.990 1.69 0.4 0.76", "92 Ga2Zn 0.997 1.72 0.5 1.47", "93 In4 0.978 2.13 0.7 1.49", "94 In3 0.974 2.40 0.4 0.54", "95 In3Zn 1.013 1.52 0.6 1.31", "96 In3 1.020 1.65 0.2 1.05", "97 In4 0.983 1.83 1.1 0.00", "98 In4 0.984 1.93 0.6 1.43", "99 In4 1.011 1.62 0.6 0.95", "100 In3 0.981 1.87 0.7 0.27", "101 In4 0.993 1.85 1.1 0.92", "102 In3Ga 0.989 1.79 1.1 1.02", "103 In4 0.987 1.78 0.3 0.72", "104 In3Zn 0.978 2.15 0.7 1.35", "105 In3Zn 1.039 1.44 1.2 0.57", "106 In4 1.011 1.57 0.5 0.91", "107 In4 0.995 1.74 0.5 2.11", "108 In4 0.977 1.99 0.6 1.29", "109 In3 0.984 2.14 1.2 0.69", "110 In2Ga 0.976 2.42 0.5 1.05", "111 In3Ga 0.970 2.60 0.6 0.75", "112 In4 1.035 1.52 1.1 1.14", "113 In3Ga 1.018 1.54 0.8 1.29", "114 In4 0.992 1.83 1.3 1.32", "115 In3 0.978 2.23 1.0 0.91", "116 In3 1.048 1.51 1.3 0.98", "117 In3 0.981 1.95 1.3 0.49", "118 In2Zn 0.980 2.12 0.6 0.67", "119 In4 1.021 1.57 0.7 1.16", "120 In4 0.980 1.92 0.8 1.20", "121 In2Ga 1.002 1.84 0.5 1.63", "122 In3Ga 0.989 1.85 0.7 1.51", "123 In4 0.974 2.31 0.4 0.55", "124 In4 1.000 1.64 0.5 1.11", "125 In3Ga 0.979 2.05 0.5 1.21", "126 In4 1.005 1.70 0.3 0.71", "127 In3 1.019 1.66 0.4 0.12", "128 In3 0.994 1.68 0.2 0.07", "129 In3 0.980 2.31 0.4 0.83", "130 In3Ga 0.973 2.19 0.5 1.36", "131 In2GaZn 0.990 1.95 0.6 1.43", "132 In2Ga 0.995 1.77 0.4 1.14", "133 In3Ga 0.975 2.09 0.7 1.04", "134 In3Zn 1.039 1.45 1.2 0.95", "135 In3Zn 0.996 1.73 0.4 0.91", "136 In2Ga 0.971 2.26 0.6 1.41", "137 In4 0.988 1.77 0.6 1.17", "138 In4 0.986 2.01 0.5 1.13", "139 In4 0.988 1.74 1.6 0.85", "140 In3 0.971 2.24 0.8 0.52", "141 In3 1.020 1.64 0.6 0.50", "142 In2Ga 0.975 2.30 0.5 1.11", "143 In2Ga 0.972 2.27 0.4 0.76", "144 In4 1.002 1.66 0.6 1.70", "145 In2Zn2 0.994 1.68 0.7 0.41", "146 In4 0.980 1.85 0.6 0.50", "147 In3Zn 0.969 2.31 0.5 1.23", "148 In4 0.976 1.99 0.5 0.81", "150 In2Ga 0.996 1.94 1.0 1.08", "151 In4 0.969 2.51 1.5 0.89", "152 In3Zn 1.001 1.67 0.6 0.80", "153 In3Zn 0.995 1.71 1.0 0.82", "154 In4 0.984 1.84 0.7 0.46", "156 In3Zn 1.013 1.53 1.5 0.57", "157 In4 0.972 2.46 0.8 1.18", "158 In3 0.971 2.20 0.4 0.85", "159 In3 1.001 1.75 0.3 0.00", "160 In2Zn2 0.979 1.92 1.1 0.61", "161 In4 1.021 1.53 0.8 1.01", "162 In4 1.002 1.65 0.4 1.34", "163 In3 1.004 1.62 1.2 0.51", "164 In3 0.988 1.73 0.6 0.87", "165 In3 1.002 1.78 0.6 1.33", "166 In4 1.002 1.71 0.8 0.73", "167 In2GaZn 1.027 1.60 0.7 1.76", "168 In4 0.974 2.32 0.9 1.00", "169 In2Ga 1.049 1.49 0.4 0.95", "170 In4 0.968 2.46 0.8 0.90", "171 In3Zn 1.022 1.53 0.8 0.95", "172 In2Zn 1.001 1.72 0.3 0.60", "173 In3 0.984 1.88 0.4 0.99", "174 In4 0.970 2.10 0.3 0.98", "175 In4 1.026 1.48 1.1 0.91", "176 In3 0.985 1.76 0.2 0.78"], "mean_eV": 0.97, "standard_deviation_eV": 0.41, "mean_by_metals_eV": {"In3": "0.62 at 23 sites", "In4": "1.03 at 36 sites", "In2GaZn": "1.07 at 5 sites", "In2Ga": "1.10 at 10 sites", "In3Zn": "1.12 at 14 sites", "In3Ga": "1.24 at 10 sites"}}, "O_on_which_no_minimum_was_kept": {"In4": 2}, "cell's_gap_eV": {"r²SCAN": 1.1, "HSE06": 2.11, "DD-PBE0": 2.8, "HISS": 3.0, "HSE06, relaxed": 2.17}, "lowest_at_charge_+1": [{"site": "O 97 (In4)", "its_metals_in_the_perfect_film_(and_how_many_O_each_has)": "In at 2.17 Å (6 O), In at 2.18 Å (5 O), In at 2.33 Å (7 O), In at 2.59 Å (6 O)", "hydrogen_is": "a hydroxyl", "hydrogen": [{"nearest_O_Å": 0.983, "next_O_Å": 1.83, "between_those_O_Å": 2.76, "nearest_O's_metals": "In at 2.18 Å (5 O), In at 2.19 Å (5 O)", "Bader_charge_e": 0.6}], "H's_wavenumbers_cm⁻¹": [3386, 1100, 759], "film's_change": {"furthest_move": "O by 1.15 Å", "move_over_0.5_Å": "4 O and 1 In", "bonds_broken": "4 In–O and 1 Zn–O", "bonds_made": "2 In–O"}, "atoms_within_3.5_Å_xyz": "H 0.00 0.00 0.00; O 0.32 0.85 -0.36; O -1.14 -1.40 0.27; In 0.00 0.65 -2.50; In -0.52 2.39 0.95; O 1.97 -0.65 1.86; In -2.95 -0.10 0.00; O 0.21 -1.40 -2.71; In 0.88 -2.54 1.51; O -2.45 1.89 0.40; In -1.35 -2.34 -1.68; O 1.49 -2.79 -0.43; O -0.24 1.49 2.82; Ga 0.76 0.02 3.11; O -2.11 0.74 -2.34", "formation_energy_eV": {"r²SCAN": -1.74, "HSE06": -1.79, "DD-PBE0": -1.49, "HISS": -1.66, "HSE06, relaxed": -1.74}}, {"site": "O 159 (In3)", "its_metals_in_the_perfect_film_(and_how_many_O_each_has)": "In at 2.07 Å (5 O), In at 2.10 Å (6 O), In at 2.10 Å (6 O)", "hydrogen_is": "a hydroxyl", "hydrogen": [{"nearest_O_Å": 1.001, "next_O_Å": 1.75, "between_those_O_Å": 2.75, "nearest_O's_metals": "In at 2.20 Å (6 O), In at 2.25 Å (6 O), In at 2.26 Å (6 O)", "Bader_charge_e": 0.62}], "H's_wavenumbers_cm⁻¹": [3038, 1102, 1088], "film's_change": {"furthest_move": "O by 0.32 Å"}, "atoms_within_3.5_Å_xyz": "H 0.00 0.00 0.00; O -0.16 0.99 0.00; O 0.36 -1.70 -0.23; In -2.38 1.05 0.41; In 0.86 1.67 -1.89; O -1.86 -0.35 1.92; In 1.01 1.95 1.60; O 2.34 0.32 1.37; In 1.77 -1.71 1.34; O -2.58 -0.83 -0.92; O 2.26 -0.11 -1.84; In 0.82 -1.51 -2.42; O -0.36 0.30 -3.00; In -1.55 -2.71 -0.40", "formation_energy_eV": {"r²SCAN": -1.74, "HSE06": -1.62, "DD-PBE0": -1.32, "HISS": -1.31, "HSE06, relaxed": -1.59}}, {"site": "O 97 (In4)", "its_metals_in_the_perfect_film_(and_how_many_O_each_has)": "In at 2.17 Å (6 O), In at 2.18 Å (5 O), In at 2.33 Å (7 O), In at 2.59 Å (6 O)", "hydrogen_is": "a hydroxyl", "hydrogen": [{"nearest_O_Å": 0.982, "next_O_Å": 1.84, "between_those_O_Å": 2.79, "nearest_O's_metals": "In at 2.18 Å (5 O), In at 2.23 Å (6 O)", "Bader_charge_e": 0.6}], "H's_wavenumbers_cm⁻¹": [3394, 1076, 785], "film's_change": {"furthest_move": "O by 0.59 Å", "move_over_0.5_Å": "1 O", "bonds_broken": "1 In–O and 1 Zn–O"}, "atoms_within_3.5_Å_xyz": "H 0.00 0.00 0.00; O 0.31 0.87 -0.32; O -1.07 -1.46 0.31; In 0.06 0.60 -2.52; O 1.98 -1.70 -0.25; In -0.62 2.38 0.96; In 0.80 -2.40 1.41; O 1.89 -0.67 2.20; In -2.98 -0.13 0.02; O 0.20 -1.48 -2.72; O -2.01 0.70 -2.35; In -1.41 -2.33 -1.69; In 3.15 -0.09 0.62; O -2.59 1.87 0.40; O -0.38 1.49 2.85; Ga 0.55 0.02 3.27", "formation_energy_eV": {"r²SCAN": -1.69, "HSE06": -1.62, "DD-PBE0": -1.32, "HISS": -1.38, "HSE06, relaxed": -1.58}}], "lowest_H⁻_at_charge_−1,_from_172_starts": [{"hydrogen_is": "H on metal", "hydrogen": [{"nearest_O_Å": 2.593, "its_metals": "In at 1.80 Å (5 O), In at 1.83 Å (5 O)", "Bader_charge_e": -0.44}], "H's_wavenumbers_cm⁻¹": [1918, 680, 436], "film's_change": {"furthest_move": "O by 1.46 Å", "move_over_0.5_Å": "3 O and 1 In", "bonds_broken": "2 In–O and 1 Zn–O", "bonds_made": "1 In–O"}, "atoms_within_3.5_Å_xyz": "H 0.00 0.00 0.00; In 0.41 0.98 1.45; In -0.87 -0.97 -1.29; O 0.53 2.54 -0.06; O -0.67 1.03 -2.34; O 1.58 -0.69 2.07; O 0.67 -2.50 -0.83; O -1.84 -2.07 0.25; O -1.18 0.23 2.71; O 2.31 0.38 -1.98; In 1.11 2.14 -2.07; In 2.53 -1.77 -1.24; O -2.42 2.26 0.32; O -2.90 -0.41 -1.89", "formation_energy_eV": {"r²SCAN": 1.02, "HSE06": 0.75, "DD-PBE0": 0.44, "HISS": 0.13, "HSE06, relaxed": 0.73}}, {"hydrogen_is": "H on metal", "hydrogen": [{"nearest_O_Å": 2.617, "its_metals": "In at 1.79 Å (4 O), In at 1.83 Å (5 O)", "Bader_charge_e": -0.44}], "H's_wavenumbers_cm⁻¹": [1961, 651, 419], "film's_change": {"furthest_move": "O by 1.50 Å", "move_over_0.5_Å": "1 O", "bonds_broken": "1 In–O and 1 Zn–O", "bonds_made": "1 In–O"}, "atoms_within_3.5_Å_xyz": "H 0.00 0.00 0.00; In 0.33 1.03 1.42; In -0.76 -1.00 -1.33; O 0.67 2.53 -0.09; O -0.57 1.04 -2.36; O 1.67 -0.50 2.06; O 0.78 -2.47 -0.84; O -1.76 -2.08 0.19; O -1.14 0.23 2.71; O 2.40 0.39 -2.00; O -2.26 2.25 0.31; In 1.21 2.15 -2.12; In 2.64 -1.76 -1.27; O -2.77 -0.44 -1.96; In -2.24 -1.55 2.14", "formation_energy_eV": {"r²SCAN": 1.03, "HSE06": 0.79, "DD-PBE0": 0.48, "HISS": 0.18, "HSE06, relaxed": 0.73}}], "level_(+1/−1)_with_H⁻_alone_at_−1,_from_the_conduction_edge_eV": {"r²SCAN": 1.38, "HSE06": 1.27, "DD-PBE0": 0.96, "HISS": 0.89, "HSE06, relaxed": 1.24}, "methods_agree_on_its_sign": true, "lowest_hydroxyls_beside_two_trapped_electrons_at_charge_−1,_from_385_starts": [{"hydrogen_is": "a hydroxyl", "hydrogen": [{"nearest_O_Å": 0.998, "next_O_Å": 1.56, "between_those_O_Å": 2.55, "nearest_O's_metals": "Ga at 2.01 Å (5 O), In at 2.12 Å (5 O), In at 2.49 Å (5 O)", "Bader_charge_e": 0.62}], "trapped_electrons": {"of_the_highest_filled_level": "In with 4 O has 19% (and gains 0.58 e), In with 5 O has 16% (and gains 0.49 e)", "closest_of_those_metals": "In–In at 2.83 Å, against 3.35 in the perfect film"}, "H's_wavenumbers_cm⁻¹": [2984, 1218, 966], "film's_change": {"furthest_move": "O by 2.79 Å", "move_over_0.5_Å": "3 O", "bonds_broken": "4 In–O", "bonds_made": "3 In–O and 1 Ga–O"}, "atoms_within_3.5_Å_xyz": "H 0.00 0.00 0.00; O -0.43 -0.71 -0.56; O 0.44 1.13 0.99; In -0.87 0.19 -2.43; In -0.26 0.00 2.61; Ga -1.15 -2.34 0.37; O -0.71 2.08 -1.71; In -1.00 2.60 0.28; In 1.59 -2.00 -1.23; O -1.56 -1.44 1.99; In 2.36 1.78 0.49; O 0.62 -2.92 0.41; O 1.13 -0.52 -2.81", "formation_energy_eV": {"r²SCAN": 1.03, "HSE06": 0.79, "DD-PBE0": 0.5, "HISS": 0.54, "HSE06, relaxed": 0.76}, "notes": ["Here, in r²SCAN, the highest filled level lies over the conduction edge or within 0.3 eV of it, so in a larger cell the band may take its electrons.", "The film doesn't go back once this form is undone, but in r²SCAN stays 2.17 eV over where it began, which could hide a gain of its own."]}, {"hydrogen_is": "a hydroxyl", "hydrogen": [{"nearest_O_Å": 0.979, "next_O_Å": 1.95, "between_those_O_Å": 2.91, "nearest_O's_metals": "In at 2.17 Å (5 O), In at 2.26 Å (4 O), In at 2.55 Å (6 O)", "Bader_charge_e": 0.58}], "trapped_electrons": {"of_the_highest_filled_level": "In with 4 O has 21% (and gains 0.67 e), In with 4 O has 15% (and gains 0.38 e)", "closest_of_those_metals": "In–In at 3.09 Å, against 3.71 in the perfect film"}, "H's_wavenumbers_cm⁻¹": [3462, 970, 872], "film's_change": {"furthest_move": "O by 1.77 Å", "move_over_0.5_Å": "1 O", "bonds_broken": "1 In–O"}, "atoms_within_3.5_Å_xyz": "H 0.00 0.00 0.00; O 0.91 0.19 -0.32; O -1.91 -0.16 0.33; O 0.70 -1.82 1.38; In 2.11 -0.21 1.55; In -1.83 -1.18 -1.50; In 1.11 2.34 -0.58; O 0.18 -2.00 -1.78; Ga 0.97 -2.66 -0.25; O -0.99 2.71 -0.97; In 1.12 -0.22 -2.83; O 0.97 2.54 1.43; O -1.05 0.16 -2.95; In -2.57 1.83 0.16; O 1.43 1.79 -2.56; In -0.29 1.74 3.01", "formation_energy_eV": {"r²SCAN": 1.07, "HSE06": 0.89, "DD-PBE0": 0.58, "HISS": 0.62, "HSE06, relaxed": 0.85}}, {"hydrogen_is": "a hydroxyl", "hydrogen": [{"nearest_O_Å": 0.999, "next_O_Å": 1.59, "between_those_O_Å": 2.56, "nearest_O's_metals": "Zn at 1.91 Å (4 O), In at 2.28 Å (4 O), In at 2.31 Å (5 O)", "Bader_charge_e": 0.63}], "trapped_electrons": {"of_the_highest_filled_level": "In with 4 O has 19% (and gains 0.53 e), In with 4 O has 17% (and gains 0.53 e)", "closest_of_those_metals": "In–In at 2.99 Å, against 3.56 in the perfect film"}, "H's_wavenumbers_cm⁻¹": [2986, 1084, 1001], "film's_change": {"furthest_move": "O by 2.29 Å", "move_over_0.5_Å": "1 O", "bonds_broken": "2 In–O", "bonds_made": "1 In–O"}, "atoms_within_3.5_Å_xyz": "H 0.00 0.00 0.00; O 0.90 0.04 0.43; O -1.41 -0.48 -0.55; Zn 1.63 1.70 1.02; O 1.17 -0.46 -2.32; In 2.51 -1.10 -0.71; In -0.87 -0.82 -2.59; In 1.00 -1.12 2.43; In -1.35 -2.53 0.20; O -1.06 -1.77 2.18; In -2.63 1.22 -0.84; O -1.03 1.26 2.57; O 2.00 -2.23 1.04; O 2.01 0.77 2.74", "formation_energy_eV": {"r²SCAN": 1.14, "HSE06": 0.92, "DD-PBE0": 0.62, "HISS": 0.68, "HSE06, relaxed": 0.88}, "notes": ["Here, in r²SCAN, the highest filled level lies over the conduction edge or within 0.3 eV of it, so in a larger cell the band may take its electrons."]}], "that_level_with_the_lower_of_H⁻_and_a_hydroxyl_beside_two_trapped_electrons_eV": {"r²SCAN": 1.38, "HSE06": 1.27, "DD-PBE0": 0.96, "HISS": 0.89, "HSE06, relaxed": 1.24}, "methods_agree_on_that_one's_sign": true, "notes": ["The defect was undone at 61 minima of charge +1, and the film gained under 0.05 eV at each."], "run_times": ["rough r²SCAN relaxations of a search, in our DFT code, 184 runs (177 to 178 atoms): 140 to 3,048 s each on 4 vCPUs (AMD EPYC, Intel Xeon).", "r²SCAN single points at the search's sites, with the search for lower states, in our DFT code, 5 runs (178 atoms): 31 to 98 s each on one H200.", "r²SCAN single points at the search's sites, with the search for lower states, in our DFT code (178 atoms): 12 s on one H100.", "r²SCAN relaxation and single point, in our DFT code, 7 runs (178 atoms): 12 to 17 s each on one H200.", "single points in HSE06, DD-PBE0, HISS, with the search for lower states, in our DFT code, 17 runs (177 to 178 atoms): 39 to 47 s each on one H200.", "HSE06 relaxation and single point, in our DFT code, 8 runs (177 to 178 atoms): 22 to 39 s each on one H200.", "r²SCAN relaxation and single point, in our DFT code, 5 runs (177 to 178 atoms): 195 to 710 s each on 8 vCPUs (AMD EPYC, Intel Xeon).", "rough r²SCAN relaxations of a search, in our DFT code (177 atoms): 32 s on 8 vCPUs (AMD EPYC).", "single points in r²SCAN, HSE06, DD-PBE0, HISS, with the search for lower states, in our DFT code (177 atoms): 156 s on one H200.", "single points in HSE06, with the search for lower states, in our DFT code (177 atoms): 43 s on one H200.", "the whole cell's rough r²SCAN force constants, by finite differences, in our DFT code, 14 runs (178 atoms): 145 to 177 s each on one H200.", "r²SCAN saddle search and single point, in our DFT code, 9 runs (178 atoms): 13 to 19 s each on one H200.", "HSE06 saddle search and single point, in our DFT code, 9 runs (178 atoms): 31 to 43 s each on one H200.", "the molecule H₂ in each method, in our DFT code (2 atoms): 65 s on one H200.", "r²SCAN saddle search and single point, in our DFT code, 8 runs (178 atoms): 223 to 602 s each on 8 vCPUs (AMD EPYC, Intel Xeon).", "single points in HSE06, DD-PBE0, HISS, with the search for lower states, in our DFT code, 8 runs (178 atoms): 43 to 74 s each on one H100.", "HSE06 saddle search and single point, in our DFT code, 8 runs (178 atoms): 31 to 59 s each on one H100.", "the whole cell's rough r²SCAN force constants, by finite differences, in our DFT code, 8 runs (178 atoms): 169 to 219 s each on one H100.", "r²SCAN force constants by finite differences, in our DFT code, 7 runs (178 atoms): 10 to 21 s each on one H200.", "single points in HSE06, DD-PBE0, HISS, with the search for lower states, in our DFT code, 3 runs (178 atoms): 803 to 3,914 s each on 16 vCPUs (AMD EPYC, Intel Xeon).", "HSE06 relaxation and single point, in our DFT code, 3 runs (178 atoms): 579 to 783 s each on 16 vCPUs (AMD EPYC, Intel Xeon).", "r²SCAN force constants by finite differences, in our DFT code, 3 runs (178 atoms): 522 to 900 s each on 8 vCPUs (AMD EPYC, Intel Xeon)."]}